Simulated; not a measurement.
{"formula": "SrLaO2Br", "space_group": "Cmcm", "property": "spin–orbit splittings at the band edges", "method": {"name": "r²SCAN with spin–orbit coupling", "program": "dft", "known_error": "In our tests on 11 semiconductors with no atom heavier than tellurium, r²SCAN's split-off energies were typically 5% under the measured ones (in Carrier and Wei, arXiv:cond-mat/0403409), while its gaps are usually too narrow, and its spin splittings have had only one test against measurement (Sakano et al., arXiv:1205.3005)."}, "notes": ["The bands, and so the gap, were made self-consistent with spin–orbit coupling, with no atom moved.", "The crystal has an inversion, which with time reversal keeps every level twofold, so no band's spins are split.", "Coordinates of k are in the reciprocal axes of the conventional cell.", "The remaining notes are on the crystal's structure and ground state.", "The gap in r²SCAN is typically 20 to 30% too narrow, by our tests."], "structure": {"cell": {"a": 5.9, "b": 13.195, "c": 5.874}, "sites": [["Sr", "4c", 0, 0.0872, 0.25], ["La", "4c", 0, 0.4185, 0.25], ["O", "8e", 0.2622, 0, 0], ["Br", "4c", 0, 0.7518, 0.25]], "relaxed_in": "r²SCAN", "starting_structure": "a calculated one, made by putting other elements into a structure from the Materials Project or the Crystallography Open Database and relaxing it with the learned potential PET-OMat"}, "values": {"r²SCAN_gap_without_the_coupling_eV": 3.59, "r²SCAN_gap_with_the_coupling_eV": 3.59, "valence_top_at": "near k = (0.5, 0.17, 0)", "conduction_bottom_at": "Γ", "valence_spin_splitting_meV": 0, "valence_spin_splitting_coefficient_α_eV_Å": 0, "conduction_spin_splitting_meV": 0, "conduction_spin_splitting_coefficient_α_eV_Å": 0}, "ground_state": {"method": "r²SCAN", "program": "dft", "energy_above_hull_meV_per_atom": 14, "magnetic_order": "none"}, "notes_on_the_results": {"notes": ["Without the coupling, neither edge is a threefold level that lies clear of the other bands, so no split-off energy is given."]}, "run_times": {"this_property": ["r²SCAN+SOC single point with band energies (10 atoms, 36 k-points, with a search for the band edges over many further k-points): 7 s on 16 vCPUs (AMD EPYC)."]}}